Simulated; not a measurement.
{"formula": "K9Fe2O7", "space_group": "P2_13", "property": "magnetic ground state among collinear orders", "method": {"name": "r²SCAN+U (U = 2.5 eV on Fe)", "program": "dft", "known_error": "On oxides and halides with a U in our tests, it told rightly whether a magnet has a net moment or is an antiferromagnet in 158 of 184, missed measured ordered moments by 0.3 μB on average, and gave an order to 10 of 11 that really have none. Its competing phases and elements may have used any of our builds. Put on one zero, their energies agreed within 0.13 meV per atom in nine of ten, but about one magnetic run in fifty ended in another state."}, "notes": ["The moments are spins alone, and a site's is that within a sphere whose radius is about 0.4 of its atom's shortest bond.", "A label such as Fe1 counts that element's sites, in the structure's order.", "In our tests on oxides, the gap in r²SCAN with a U missed measured ones by 0.5 eV on average, and was about as often too wide as too narrow."], "caution": "Some of these results are doubtful; see the notes after them.", "values": {"magnetic_order": "ferromagnetic", "kind_of_order_is_decided_in_this_method": false, "net_moment_μB_per_formula_unit": 9.0, "magnetisation_T": 0.32, "site_moments_μB": {"Fe1": 3.74, "Fe2": 3.22, "O1": 0.17, "O2": 0.12, "O3": 0.18}, "list_of_orders": [{"order": "spins opposed in 2/3 of the Fe1–Fe2 pairs at 5.53 Å and 1/3 at 6.05 Å", "energy_meV_per_magnetic_atom": -0.1}, {"order": "parallel spins", "energy_meV_per_magnetic_atom": 0}, {"order": "spins opposed in half of the Fe1–Fe2 pairs at 5.53 Å and half at 6.05 Å", "energy_meV_per_magnetic_atom": 0.1}, {"order": "spins opposed in 2/3 of the Fe1–Fe2 pairs at 5.53 Å and 2/3 at 6.05 Å", "energy_meV_per_magnetic_atom": 0.2}, {"order": "spins opposed in all of the Fe1–Fe2 pairs at 5.53 Å and all at 6.05 Å", "energy_meV_per_magnetic_atom": 1.5}]}, "structure": {"cell": {"a": 10.942}, "sites": [["K", "4a", 0.0189, 0.0189, 0.0189], ["K", "4a", 0.1823, 0.1823, 0.1823], ["K", "4a", 0.8511, 0.8511, 0.8511], ["K", "12b", 0.0296, 0.788, 0.5837], ["K", "12b", 0.0359, 0.7458, 0.089], ["Fe", "4a", 0.3476, 0.3476, 0.3476], ["Fe", "4a", 0.6775, 0.6775, 0.6775], ["O", "4a", 0.4496, 0.4496, 0.4496], ["O", "12b", 0.0651, 0.6925, 0.3327], ["O", "12b", 0.0921, 0.8169, 0.8451]], "relaxed_in": "r²SCAN+U (U = 2.5 eV on Fe)", "starting_structure": "a calculated one from the Materials Project"}, "ground_state": {"method": "r²SCAN+U", "program": "dft", "energy_above_hull_meV_per_atom": 0}, "notes_on_the_results": {"notes": ["By their coarse meshes of k-points, the list's energies can be several meV off.", "The magnetic order is undecided, since the lowest states are too close to rank with confidence. One of them has opposed spins and no net moment, and the values are for another.", "No state is clearly lower than this one, of those found from 24 collinear starts. The list's distances and energies, per Fe, are from rougher runs with fewer k-points, on the structure relaxed from parallel spins. With the full k-points, and relaxed only where that promised a gain, the best other state lies 0.1 meV per Fe lower. That is so slight that parallel spins are shown by convention. The gap depends on the order: in r²SCAN+U and on the same k-points, another state, with opposed spins and no net moment, has a gap that is 0.18 eV wider. The list leaves out further states, from +0.2 up.", "The electrons with a U may settle in several states, and this is the lowest that a search found in this cell."]}}